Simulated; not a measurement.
{"formula": "NaAgPuSe3", "space_group": "Cmcm", "property": "effective masses", "method": {"name": "r²SCAN+rVV10 without spin–orbit coupling or phonons, as the bare bands' conductivity masses, averaged over each edge's carriers at 300 K", "program": "The DFT code and BoltzTraP2 26.3.1", "known_error": "We have no test on magnets or on bands as narrow as its electrons', whose masses depend strongly on the functional, and whose real carriers often hop as small polarons."}, "notes": ["A carrier's mass is the harmonic mean over directions.", "The distance to the next band is the least at one k-point, among the states within 0.1 eV of the edge.", "The moments are held in their order, which a real crystal may have lost at 300 K. Another order, even of nearly the same energy, can halve or double a heavy mass.", "Values are capped at 50 mₑ. A heavier mass is only rough, and the interpolation's noise can make it far too light.", "In reality an actinide's 5f bands are much changed by spin–orbit coupling and by correlation, which are left out, so the figures for any edge that is made of them are only a rough guide.", "The remaining notes are on the crystal's structure and ground state.", "A partly filled 5f shell has several states in r²SCAN, and a calculation can end in one that is up to 0.1 eV per atom above the lowest, with another gap and another ranking of the magnetic orders.", "r²SCAN puts the filled 5f levels of plutonium too high and the empty ones too low, so the real gap may be much wider than r²SCAN's.", "r²SCAN+rVV10 can choose the wrong magnetic order, or give one to a crystal that really has none."], "caution": "Some of these results are doubtful; see the notes after them.", "structure": {"cell": {"a": 4.173, "b": 13.334, "c": 10.767}, "sites": [["Na", "4c", 0, 0.249, 0.25], ["Ag", "4c", 0, 0.5371, 0.25], ["Pu", "4a", 0, 0, 0], ["Se", "4c", 0, 0.9159, 0.25], ["Se", "8f", 0, 0.361, 0.5484]], "relaxed_in": "r²SCAN+rVV10", "starting_structure": "a calculated one from the Open Quantum Materials Database"}, "values": {"electron_mass_mₑ": 8.0, "electron_masses_by_direction_mₑ": {"along a": 3.6, "along c": 10, "along b": "over 50"}, "electron_density_of_states_mass_mₑ": 6.8, "effective_density_of_conduction_states_at_300_K_per_cm3": 4.5e+20, "distance_to_the_next_conduction_band_of_its_spin_eV": 0.0, "hole_mass_mₑ": 1.9, "hole_masses_by_direction_mₑ": {"along c": 0.78, "along a": 3.9, "along b": "over 50"}, "hole_density_of_states_mass_mₑ": 2.9, "effective_density_of_valence_states_at_300_K_per_cm3": 1.2e+20, "distance_to_the_next_valence_band_of_its_spin_eV": 0.17}, "ground_state": {"method": "r²SCAN+rVV10", "program": "dft", "energy_above_hull_meV_per_atom": 35, "magnetic_order": "antiferromagnetic"}, "notes_on_the_results": {"notes": ["Electrons: 3.59 mₑ along a, 10.3 along c and 1500 along b, with a harmonic mean of 7.98. Their density-of-states mass, with all bands and valleys, is 6.83 mₑ. At the edge's own wavevector, the next band of its spin lies 0.07 eV higher. Among the states within 0.1 eV of the edge, that vertical distance falls to zero.", "Holes: 0.78 mₑ along c, 3.90 along a and 57 along b, with a harmonic mean of 1.93. Their density-of-states mass, with all bands and valleys, is 2.87 mₑ. At the edge's own wavevector, the next band of its spin lies 0.26 eV lower. Among the states within 0.1 eV of the edge, that vertical distance falls to about 0.17 eV.", "The gap of these bands, 0.19 eV, is well under HSE06's, 0.87, so their edges may be other states than the real ones, or have other shapes.", "The magnetic cell is twice as large as the crystal's primitive cell. That folds the bands, so the next band can be the same one, brought from another wavevector.", "The remaining notes are on the crystal's structure and ground state.", "The ground state's moments on plutonium are the spins alone, without the orbital moments that spin–orbit coupling brings. The real moments on plutonium, and their order, may be quite different, or they may vanish.", "The ground state's band edges weren't searched for again with spin–orbit coupling, so its gap with that may be too wide."]}, "run_times": {"this_property": ["r²SCAN+rVV10 single point with band energies, 7 runs (24 atoms, 72 k-points, spin-polarised): from 2.7 min (bands at 27 k-points) to 8.2 min (bands at 160 k-points) on 16 vCPUs (Intel Xeon), summing to 42 min.", "BoltzTraP2, band interpolation and Boltzmann transport (24 atoms, 24 bands, 391 irreducible k-points): 5 s on 4 vCPUs (Intel Xeon).", "Together these used 11 vCPU-hours."]}}